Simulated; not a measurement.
{"material": "amorphous Sb₂₉Ge₂₀Te₄₄Se₇", "nominal_atomic_percent": {"Ge": 20.0, "Sb": 29.0, "Se": 7.0, "Te": 44.0}, "how_its_cells_were_made": "A learned potential (a NEP) cooled 6 melts of about 100 atoms (starting temperature 1200 K) at 0.7 to 2.1 K/ps, under 0.3 GPa, and another, PET-MAD, annealed them. VASP, in r²SCAN+rVV10 without spin, then relaxed each glass's atoms and volume at 0 K. The melts were cooled under a load, which was chosen to bring six trial glasses near their measured densities. So fast a quench leaves more disorder than a real glass has, and the composition may really crystallise or unmix.", "cell": "Number 3 of 6. One cell's values scatter about the glass's.", "atoms_in_the_cell": {"Ge": 20, "Sb": 28, "Se": 7, "Te": 43}, "structure": {"method": "A learned potential's quench, last relaxed in r²SCAN+rVV10 by our DFT code.", "cubic_cell_side_angstrom": 14.504, "positions_angstrom": {"Ge": [[13.15, 3.59, 6.15], [3.4, 3.25, 1.17], [0.12, 3.21, 9.0], [5.75, 7.08, 7.42], [0.76, 4.21, 4.65], [8.0, 7.21, 12.66], [5.7, 7.29, 4.89], [3.7, 6.06, 8.59], [0.31, 10.37, 12.33], [10.88, 13.11, 11.0], [0.29, 1.93, 12.61], [3.51, 10.37, 0.34], [12.49, 2.29, 10.22], [3.71, 11.18, 6.53], [4.01, 5.13, 13.05], [11.54, 11.41, 7.53], [6.83, 8.52, 1.48], [10.18, 1.31, 7.37], [2.18, 5.29, 6.47], [13.12, 11.9, 3.83]], "Sb": [[6.78, 12.57, 13.9], [5.55, 14.42, 8.62], [7.28, 4.1, 2.79], [11.13, 5.9, 1.65], [6.82, 3.2, 6.65], [11.87, 1.58, 14.29], [12.71, 7.67, 5.48], [6.85, 4.35, 10.33], [8.0, 0.83, 14.18], [0.53, 4.58, 0.54], [2.61, 8.99, 7.68], [11.12, 12.19, 1.05], [3.5, 6.24, 1.95], [0.49, 0.48, 2.12], [0.58, 13.78, 6.64], [5.71, 11.98, 3.5], [6.46, 10.75, 6.33], [10.02, 0.3, 1.69], [2.0, 12.34, 12.92], [7.94, 13.11, 7.22], [14.19, 8.63, 9.02], [7.12, 0.09, 4.12], [3.65, 1.83, 10.3], [11.48, 9.13, 12.54], [9.34, 9.93, 4.62], [4.05, 11.19, 11.17], [2.71, 12.94, 4.68], [10.31, 6.5, 9.76]], "Se": [[13.6, 9.61, 14.2], [2.2, 7.59, 5.59], [13.43, 2.61, 1.86], [14.34, 5.32, 7.72], [9.1, 8.6, 10.85], [4.66, 3.71, 8.61], [5.58, 13.33, 11.68]], "Te": [[0.77, 14.23, 11.04], [8.08, 7.18, 3.77], [9.86, 0.95, 11.91], [7.97, 1.74, 9.02], [11.06, 3.65, 8.4], [9.72, 11.52, 13.13], [10.28, 12.63, 5.32], [1.74, 8.52, 11.03], [12.94, 6.83, 10.92], [8.99, 2.54, 4.82], [1.15, 11.52, 2.78], [6.14, 9.33, 8.74], [4.41, 12.92, 1.14], [5.62, 2.61, 12.28], [8.89, 11.81, 9.53], [10.7, 8.78, 7.22], [4.84, 4.79, 4.64], [5.13, 6.7, 11.04], [11.29, 5.25, 5.05], [3.06, 12.6, 8.69], [1.85, 1.94, 7.42], [5.66, 9.62, 13.43], [2.46, 1.23, 14.15], [8.0, 5.76, 7.58], [9.49, 3.71, 0.9], [2.18, 7.11, 14.09], [9.38, 4.92, 11.96], [0.39, 6.19, 2.87], [4.91, 0.83, 5.93], [12.59, 5.3, 13.8], [9.66, 8.02, 0.26], [8.07, 11.07, 2.13], [4.31, 8.96, 2.89], [13.37, 0.24, 4.58], [13.28, 13.54, 14.27], [13.95, 10.93, 6.2], [1.6, 3.94, 11.14], [13.05, 10.93, 10.38], [5.85, 1.7, 1.99], [11.75, 9.1, 3.22], [5.99, 5.79, 0.43], [12.29, 0.03, 8.75], [2.34, 2.36, 3.56]]}}, "density": {"method": "The volume that VASP's r²SCAN+rVV10 gave after the learned potential's quench.", "known_error": "It was about 4% under the measured density in 32 chalcogenide glasses and films.", "g_per_cm3": 5.93}, "thermal_conductivity": {"method": "Calculated by the harmonic theory of Allen and Feldman, in r²SCAN+rVV10 without spin, by our plane-wave PAW DFT code. That relaxed the cell's atoms again at its volume, to 0.003 eV/Å, and found its force constants by perturbation theory, at 300 eV and Γ. They were interpolated to 4×4×4 wavevectors. The long-ranged forces of the Born charges are left out in this cell, where the filled and empty levels at that k-point, which may be a defect's, lie within 0.5 eV, and the levels there are smeared by 0.05 eV. A mode's diffusivity sums its couplings to the others by the heat flux, and we gave that sum's delta function a Gaussian's standard deviation of 0.3 meV, which is four spacings of the lower half of the modes. The modes have Bose–Einstein statistics, and the structure is frozen at every temperature. Anharmonicity, the long free paths of sound waves, any electrons' heat and a film's interfaces are left out.", "known_error": "It usually reads low, and it failed its check on changes. For about 35 chalcogenide glasses and films at room temperature, it gave a median of about 0.75 of the measured value, and 0.6 to 1.15 for eight in ten. Most bulk selenides read about 0.7, as did Ge₂Sb₂Te₅, the best-measured film, while one laboratory's films and two Te-rich glasses mostly read high. It followed the changes among bulk Ge–Ga–Se glasses, but among like tellurides it did worse than assuming none. Other temperatures are unchecked, and many such glasses soften or crystallise below 600 K.", "at_300_k_w_per_m_k": 0.198, "along_x_y_and_z_at_300_k_w_per_m_k": [0.199, 0.193, 0.203], "by_temperature_w_per_m_k": {"100 K": 0.184, "150 K": 0.193, "200 K": 0.196, "250 K": 0.197, "300 K": 0.198, "400 K": 0.199, "500 K": 0.2, "600 K": 0.2}}, "notes_on_the_results": {"remarks": ["3 of the 6 melts showed Bragg peaks at first, and ended amorphous only when cooled again, faster."]}, "run_times": ["r²SCAN+rVV10 relaxation, perturbation theory and Allen–Feldman sums in our DFT code (98 atoms): 1,047 s on 16 vCPUs (AMD EPYC)."]}